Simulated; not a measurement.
{"series": "Core levels after adsorption of EtCOOH on hydroxylated crystalline oxides", "what_changes": "the oxide", "about": "These values are gathered from the members' own records, and the series may have further members that aren't given here. A pair of members is compared in the methods that have both. The methods disagree on it if two put it in opposite orders, each by more than any stated margin, and it's otherwise too close to tell if one is within that margin. Signs are counted likewise. A percentage is null where the mean size is within the margin. Agreement between methods doesn't show that they're right.", "quantities": [{"quantity": "O 1s binding energy from the clean face's vacuum level, in eV", "methods_and_checks": ["Plane-wave PAW DFT in VASP 6.6.1, as the difference of total energies with and without a core hole, corrected on a surface for the hole's periodic images. Each functional takes the same structure, which r²SCAN+rVV10 in our DFT code relaxed, mostly from a learned potential's proposal. Each element's binding energies are tied to one measured line, so the functionals' agreement on their size shows little, and it's their changes between members that test them. The runs have a frozen core, and on our test molecules r²SCAN's 2p shifts of Al, Si, P and S were on average 6 to 7% larger than all-electron PySCF's, by up to 0.6 eV, and some metals' were off by as large a share or more. A small shift whose initial- and final-state parts nearly cancel can be off by a larger one. A member with unlike atoms of an element gives the sort that its note names. Unless the quantity names an element, that atom can be of another element from one member to the next, as the one that binds comes first. Outside metals each face has its own zero, its vacuum level, so a change of binding energy between faces includes that of their potentials, and spectra wouldn't show it as it stands. Members can differ in their site and coverage, and their own records have the known errors."], "members": [{"member": "hydroxylated α-Al₂O₃(0001), with 15.3 bridging OH per nm²", "note": "1s of O in EtCOOH (which has no bond to the surface), bonded to H and C", "r²SCAN": 537.51, "HSE06": 537.5, "PBEsol": 537.49}, {"member": "α-cristobalite SiO₂(101) with 4.9 single silanols per nm²", "note": "1s of O in EtCOOH (which has no bond to the surface), bonded to C; its sort is unchecked against measurements", "r²SCAN": 537.99, "HSE06": 537.97, "PBEsol": 538.03}, {"member": "hydroxylated anatase TiO₂(001), with 4.7 terminal OH per nm²", "note": "1s of O in EtCOOH, bonded to C, and to Ti of the surface", "r²SCAN": 537.75, "HSE06": 537.8, "PBEsol": 537.73}, {"member": "hydroxylated monoclinic ZrO₂(-111), with 4.5 bridging OH per nm²", "note": "1s of O in EtCOOH, bonded to C, and to Zr of the surface; its sort is unchecked against measurements", "r²SCAN": 536.77, "HSE06": 536.75, "PBEsol": 536.81}, {"member": "hydroxylated monoclinic HfO₂(-111), with 2.3 terminal OH and 2.3 bridging OH per nm²", "note": "1s of O in EtCOOH, bonded to C, and to Hf of the surface; its sort is unchecked against measurements", "r²SCAN": 537.46, "HSE06": 537.43, "PBEsol": 537.47}]}, {"quantity": "shift from free EtCOOH's O bonded to H and C, in eV", "methods_and_checks": ["Plane-wave PAW DFT in VASP 6.6.1, as the difference of total energies with and without a core hole, corrected on a surface for the hole's periodic images. Each functional takes the same structure, which r²SCAN+rVV10 in our DFT code relaxed, mostly from a learned potential's proposal. Each element's binding energies are tied to one measured line, so the functionals' agreement on their size shows little, and it's their changes between members that test them. The runs have a frozen core, and on our test molecules r²SCAN's 2p shifts of Al, Si, P and S were on average 6 to 7% larger than all-electron PySCF's, by up to 0.6 eV, and some metals' were off by as large a share or more. A small shift whose initial- and final-state parts nearly cancel can be off by a larger one. A member with unlike atoms of an element gives the sort that its note names. Unless the quantity names an element, that atom can be of another element from one member to the next, as the one that binds comes first. Outside metals each face has its own zero, its vacuum level, so a change of binding energy between faces includes that of their potentials, and spectra wouldn't show it as it stands. Members can differ in their site and coverage, and their own records have the known errors."], "members": [{"member": "hydroxylated α-Al₂O₃(0001), with 15.3 bridging OH per nm²", "note": "1s of O in EtCOOH (which has no bond to the surface), bonded to H and C; counted from free EtCOOH's O bonded to H and C", "r²SCAN": -2.49, "HSE06": -2.52, "PBEsol": -2.52}, {"member": "α-cristobalite SiO₂(101) with 4.9 single silanols per nm²", "note": "1s of O in EtCOOH (which has no bond to the surface), bonded to H and C; counted from free EtCOOH's O bonded to H and C; its sort is unchecked against measurements", "r²SCAN": -0.67, "HSE06": -0.67, "PBEsol": -0.72}, {"member": "hydroxylated anatase TiO₂(001), with 4.7 terminal OH per nm²", "note": "1s of O in EtCOOH, bonded to H and C; counted from free EtCOOH's O bonded to H and C", "r²SCAN": -1.52, "HSE06": -1.5, "PBEsol": -1.58}, {"member": "hydroxylated monoclinic ZrO₂(-111), with 4.5 bridging OH per nm²", "note": "1s of O in EtCOOH, bonded to H and C; counted from free EtCOOH's O bonded to H and C; its sort is unchecked against measurements", "r²SCAN": -2.52, "HSE06": -2.54, "PBEsol": -2.52}, {"member": "hydroxylated monoclinic HfO₂(-111), with 2.3 terminal OH and 2.3 bridging OH per nm²", "note": "1s of O in EtCOOH, bonded to H and C; counted from free EtCOOH's O bonded to H and C; its sort is unchecked against measurements", "r²SCAN": -1.82, "HSE06": -1.83, "PBEsol": -1.86}], "agreement": {"margin": 0.1, "all methods": {"on_each_member's_sign": {"agree": 5, "disagree": 0}, "on_each_pair's_order": {"agree": 9, "disagree": 0, "too_close_to_tell": 1}}, "HSE06 against r²SCAN": {"on_each_member's_sign": {"agree": 5, "disagree": 0}, "on_each_pair's_order": {"agree": 9, "disagree": 0, "too_close_to_tell": 1}, "mean_difference": -0.008, "mean_absolute_difference_as_percent_of_the_mean_size": 0.9, "mean_absolute_difference_in_changes_between_members_as_percent_of_their_mean_size": 2.6}, "PBEsol against r²SCAN": {"on_each_member's_sign": {"agree": 5, "disagree": 0}, "on_each_pair's_order": {"agree": 9, "disagree": 0, "too_close_to_tell": 1}, "mean_difference": -0.036, "mean_absolute_difference_as_percent_of_the_mean_size": 2.0, "mean_absolute_difference_in_changes_between_members_as_percent_of_their_mean_size": 3.0}}}, {"quantity": "C 1s binding energy from the clean face's vacuum level, in eV", "methods_and_checks": ["Plane-wave PAW DFT in VASP 6.6.1, as the difference of total energies with and without a core hole, corrected on a surface for the hole's periodic images. Each functional takes the same structure, which r²SCAN+rVV10 in our DFT code relaxed, mostly from a learned potential's proposal. Each element's binding energies are tied to one measured line, so the functionals' agreement on their size shows little, and it's their changes between members that test them. The runs have a frozen core, and on our test molecules r²SCAN's 2p shifts of Al, Si, P and S were on average 6 to 7% larger than all-electron PySCF's, by up to 0.6 eV, and some metals' were off by as large a share or more. A small shift whose initial- and final-state parts nearly cancel can be off by a larger one. A member with unlike atoms of an element gives the sort that its note names. Unless the quantity names an element, that atom can be of another element from one member to the next, as the one that binds comes first. Outside metals each face has its own zero, its vacuum level, so a change of binding energy between faces includes that of their potentials, and spectra wouldn't show it as it stands. Members can differ in their site and coverage, and their own records have the known errors."], "members": [{"member": "hydroxylated α-Al₂O₃(0001), with 15.3 bridging OH per nm²", "note": "1s of C in EtCOOH (which has no bond to the surface), bonded to 2 O and C; its own record has a doubt. Its energy was slow to settle, probably as electrons drifted into a level that the hole pulls down, so every functional's value may include some or all of that transfer. Its values, but for PBEsol's, are from a second start, which stops sooner, with less transfer of electrons, and where a transfer is real the first may be the better.", "HSE06": 293.71, "PBEsol": 293.31}, {"member": "α-cristobalite SiO₂(101) with 4.9 single silanols per nm²", "note": "1s of C in EtCOOH (which has no bond to the surface), bonded to 2 O and C; its sort is unchecked against measurements", "r²SCAN": 294.88, "HSE06": 295.13, "PBEsol": 294.72}, {"member": "hydroxylated anatase TiO₂(001), with 4.7 terminal OH per nm²", "note": "1s of C in EtCOOH, bonded to 2 O and C; its own record has a doubt. Its energy was slow to settle, probably as electrons drifted into a level that the hole pulls down, so every functional's value may include some or all of that transfer.", "HSE06": 295.02, "PBEsol": 294.44}, {"member": "hydroxylated monoclinic ZrO₂(-111), with 4.5 bridging OH per nm²", "note": "1s of C in EtCOOH, bonded to 2 O and C; its own record has a doubt; its sort is unchecked against measurements. Its energy was slow to settle, probably as electrons drifted into a level that the hole pulls down, so every functional's value may include some or all of that transfer.", "r²SCAN": 293.58, "HSE06": 293.9, "PBEsol": 293.42}, {"member": "hydroxylated monoclinic HfO₂(-111), with 2.3 terminal OH and 2.3 bridging OH per nm²", "note": "1s of C in EtCOOH, bonded to 2 O and C; its own record has a doubt; its sort is unchecked against measurements. Its energy was slow to settle, probably as electrons drifted into a level that the hole pulls down, so every functional's value may include some or all of that transfer.", "HSE06": 294.51, "PBEsol": 293.99}]}, {"quantity": "shift from free EtCOOH's C bonded to 2 O and C, in eV", "methods_and_checks": ["Plane-wave PAW DFT in VASP 6.6.1, as the difference of total energies with and without a core hole, corrected on a surface for the hole's periodic images. Each functional takes the same structure, which r²SCAN+rVV10 in our DFT code relaxed, mostly from a learned potential's proposal. Each element's binding energies are tied to one measured line, so the functionals' agreement on their size shows little, and it's their changes between members that test them. The runs have a frozen core, and on our test molecules r²SCAN's 2p shifts of Al, Si, P and S were on average 6 to 7% larger than all-electron PySCF's, by up to 0.6 eV, and some metals' were off by as large a share or more. A small shift whose initial- and final-state parts nearly cancel can be off by a larger one. A member with unlike atoms of an element gives the sort that its note names. Unless the quantity names an element, that atom can be of another element from one member to the next, as the one that binds comes first. Outside metals each face has its own zero, its vacuum level, so a change of binding energy between faces includes that of their potentials, and spectra wouldn't show it as it stands. Members can differ in their site and coverage, and their own records have the known errors."], "members": [{"member": "hydroxylated α-Al₂O₃(0001), with 15.3 bridging OH per nm²", "note": "1s of C in EtCOOH (which has no bond to the surface), bonded to 2 O and C; counted from free EtCOOH's C bonded to 2 O and C; its own record has a doubt. Its energy was slow to settle, probably as electrons drifted into a level that the hole pulls down, so every functional's value may include some or all of that transfer. Its values, but for PBEsol's, are from a second start, which stops sooner, with less transfer of electrons, and where a transfer is real the first may be the better.", "HSE06": -1.48, "PBEsol": -1.56}, {"member": "α-cristobalite SiO₂(101) with 4.9 single silanols per nm²", "note": "1s of C in EtCOOH (which has no bond to the surface), bonded to 2 O and C; counted from free EtCOOH's C bonded to 2 O and C; its sort is unchecked against measurements", "r²SCAN": -0.09, "HSE06": -0.07, "PBEsol": -0.15}, {"member": "hydroxylated anatase TiO₂(001), with 4.7 terminal OH per nm²", "note": "1s of C in EtCOOH, bonded to 2 O and C; counted from free EtCOOH's C bonded to 2 O and C; its own record has a doubt. Its energy was slow to settle, probably as electrons drifted into a level that the hole pulls down, so every functional's value may include some or all of that transfer.", "HSE06": -0.18, "PBEsol": -0.43}, {"member": "hydroxylated monoclinic ZrO₂(-111), with 4.5 bridging OH per nm²", "note": "1s of C in EtCOOH, bonded to 2 O and C; counted from free EtCOOH's C bonded to 2 O and C; its own record has a doubt; its sort is unchecked against measurements. Its energy was slow to settle, probably as electrons drifted into a level that the hole pulls down, so every functional's value may include some or all of that transfer.", "r²SCAN": -1.38, "HSE06": -1.29, "PBEsol": -1.45}, {"member": "hydroxylated monoclinic HfO₂(-111), with 2.3 terminal OH and 2.3 bridging OH per nm²", "note": "1s of C in EtCOOH, bonded to 2 O and C; counted from free EtCOOH's C bonded to 2 O and C; its own record has a doubt; its sort is unchecked against measurements. Its energy was slow to settle, probably as electrons drifted into a level that the hole pulls down, so every functional's value may include some or all of that transfer.", "HSE06": -0.68, "PBEsol": -0.89}]}, {"quantity": "shift from free EtCOOH's O bonded to C, in eV", "methods_and_checks": ["Plane-wave PAW DFT in VASP 6.6.1, as the difference of total energies with and without a core hole, corrected on a surface for the hole's periodic images. Each functional takes the same structure, which r²SCAN+rVV10 in our DFT code relaxed, mostly from a learned potential's proposal. Each element's binding energies are tied to one measured line, so the functionals' agreement on their size shows little, and it's their changes between members that test them. The runs have a frozen core, and on our test molecules r²SCAN's 2p shifts of Al, Si, P and S were on average 6 to 7% larger than all-electron PySCF's, by up to 0.6 eV, and some metals' were off by as large a share or more. A small shift whose initial- and final-state parts nearly cancel can be off by a larger one. A member with unlike atoms of an element gives the sort that its note names. Unless the quantity names an element, that atom can be of another element from one member to the next, as the one that binds comes first. Outside metals each face has its own zero, its vacuum level, so a change of binding energy between faces includes that of their potentials, and spectra wouldn't show it as it stands. Members can differ in their site and coverage, and their own records have the known errors."], "members": [{"member": "hydroxylated α-Al₂O₃(0001), with 15.3 bridging OH per nm²", "note": "1s of O in EtCOOH (which has no bond to the surface), bonded to C; counted from free EtCOOH's O bonded to C", "r²SCAN": -1.5, "HSE06": -1.53, "PBEsol": -1.51}, {"member": "α-cristobalite SiO₂(101) with 4.9 single silanols per nm²", "note": "1s of O in EtCOOH (which has no bond to the surface), bonded to C; counted from free EtCOOH's O bonded to C; its sort is unchecked against measurements", "r²SCAN": -0.06, "HSE06": -0.09, "PBEsol": -0.1}, {"member": "hydroxylated anatase TiO₂(001), with 4.7 terminal OH per nm²", "note": "1s of O in EtCOOH, bonded to C, and to Ti of the surface; counted from free EtCOOH's O bonded to C", "HSE06": -0.26, "PBEsol": -0.4}, {"member": "hydroxylated monoclinic ZrO₂(-111), with 4.5 bridging OH per nm²", "note": "1s of O in EtCOOH, bonded to C, and to Zr of the surface; counted from free EtCOOH's O bonded to C; its sort is unchecked against measurements", "r²SCAN": -1.29, "HSE06": -1.31, "PBEsol": -1.32}, {"member": "hydroxylated monoclinic HfO₂(-111), with 2.3 terminal OH and 2.3 bridging OH per nm²", "note": "1s of O in EtCOOH, bonded to C, and to Hf of the surface; counted from free EtCOOH's O bonded to C; its sort is unchecked against measurements", "r²SCAN": -0.6, "HSE06": -0.63, "PBEsol": -0.66}]}, {"quantity": "shift from free EtCOOH's C bonded to 2 H and 2 C, in eV", "methods_and_checks": ["Plane-wave PAW DFT in VASP 6.6.1, as the difference of total energies with and without a core hole, corrected on a surface for the hole's periodic images. Each functional takes the same structure, which r²SCAN+rVV10 in our DFT code relaxed, mostly from a learned potential's proposal. Each element's binding energies are tied to one measured line, so the functionals' agreement on their size shows little, and it's their changes between members that test them. The runs have a frozen core, and on our test molecules r²SCAN's 2p shifts of Al, Si, P and S were on average 6 to 7% larger than all-electron PySCF's, by up to 0.6 eV, and some metals' were off by as large a share or more. A small shift whose initial- and final-state parts nearly cancel can be off by a larger one. A member with unlike atoms of an element gives the sort that its note names. Unless the quantity names an element, that atom can be of another element from one member to the next, as the one that binds comes first. Outside metals each face has its own zero, its vacuum level, so a change of binding energy between faces includes that of their potentials, and spectra wouldn't show it as it stands. Members can differ in their site and coverage, and their own records have the known errors."], "members": [{"member": "hydroxylated α-Al₂O₃(0001), with 15.3 bridging OH per nm²", "note": "1s of C in EtCOOH (which has no bond to the surface), bonded to 2 H and 2 C; counted from free EtCOOH's C bonded to 2 H and 2 C", "r²SCAN": -1.11, "HSE06": -1.1, "PBEsol": -1.14}, {"member": "α-cristobalite SiO₂(101) with 4.9 single silanols per nm²", "note": "1s of C in EtCOOH (which has no bond to the surface), bonded to 2 H and 2 C; counted from free EtCOOH's C bonded to 2 H and 2 C; its sort is unchecked against measurements", "r²SCAN": -0.31, "PBEsol": -0.36}, {"member": "hydroxylated anatase TiO₂(001), with 4.7 terminal OH per nm²", "note": "1s of C in EtCOOH, bonded to 2 H and 2 C; counted from free EtCOOH's C bonded to 2 H and 2 C", "r²SCAN": -0.51, "HSE06": -0.45, "PBEsol": -0.59}, {"member": "hydroxylated monoclinic ZrO₂(-111), with 4.5 bridging OH per nm²", "note": "1s of C in EtCOOH, bonded to 2 H and 2 C; counted from free EtCOOH's C bonded to 2 H and 2 C; its sort is unchecked against measurements", "r²SCAN": -1.21, "HSE06": -1.19, "PBEsol": -1.25}, {"member": "hydroxylated monoclinic HfO₂(-111), with 2.3 terminal OH and 2.3 bridging OH per nm²", "note": "1s of C in EtCOOH, bonded to 2 H and 2 C; counted from free EtCOOH's C bonded to 2 H and 2 C; its sort is unchecked against measurements", "r²SCAN": -0.64, "HSE06": -0.61, "PBEsol": -0.69}]}, {"quantity": "shift from free EtCOOH's C bonded to 3 H and C, in eV", "methods_and_checks": ["Plane-wave PAW DFT in VASP 6.6.1, as the difference of total energies with and without a core hole, corrected on a surface for the hole's periodic images. Each functional takes the same structure, which r²SCAN+rVV10 in our DFT code relaxed, mostly from a learned potential's proposal. Each element's binding energies are tied to one measured line, so the functionals' agreement on their size shows little, and it's their changes between members that test them. The runs have a frozen core, and on our test molecules r²SCAN's 2p shifts of Al, Si, P and S were on average 6 to 7% larger than all-electron PySCF's, by up to 0.6 eV, and some metals' were off by as large a share or more. A small shift whose initial- and final-state parts nearly cancel can be off by a larger one. A member with unlike atoms of an element gives the sort that its note names. Unless the quantity names an element, that atom can be of another element from one member to the next, as the one that binds comes first. Outside metals each face has its own zero, its vacuum level, so a change of binding energy between faces includes that of their potentials, and spectra wouldn't show it as it stands. Members can differ in their site and coverage, and their own records have the known errors."], "members": [{"member": "hydroxylated α-Al₂O₃(0001), with 15.3 bridging OH per nm²", "note": "1s of C in EtCOOH (which has no bond to the surface), bonded to 3 H and C; counted from free EtCOOH's C bonded to 3 H and C", "r²SCAN": -0.85, "HSE06": -0.85, "PBEsol": -0.89}, {"member": "α-cristobalite SiO₂(101) with 4.9 single silanols per nm²", "note": "1s of C in EtCOOH (which has no bond to the surface), bonded to 3 H and C; counted from free EtCOOH's C bonded to 3 H and C; its sort is unchecked against measurements", "r²SCAN": -0.31, "HSE06": -0.31, "PBEsol": -0.38}, {"member": "hydroxylated anatase TiO₂(001), with 4.7 terminal OH per nm²", "note": "1s of C in EtCOOH, bonded to 3 H and C; counted from free EtCOOH's C bonded to 3 H and C", "r²SCAN": -0.58, "HSE06": -0.54, "PBEsol": -0.67}, {"member": "hydroxylated monoclinic ZrO₂(-111), with 4.5 bridging OH per nm²", "note": "1s of C in EtCOOH, bonded to 3 H and C; counted from free EtCOOH's C bonded to 3 H and C; its sort is unchecked against measurements", "r²SCAN": -1.03, "HSE06": -1.01, "PBEsol": -1.07}, {"member": "hydroxylated monoclinic HfO₂(-111), with 2.3 terminal OH and 2.3 bridging OH per nm²", "note": "1s of C in EtCOOH, bonded to 3 H and C; counted from free EtCOOH's C bonded to 3 H and C; its sort is unchecked against measurements", "r²SCAN": -0.56, "HSE06": -0.54, "PBEsol": -0.64}], "agreement": {"margin": 0.1, "all methods": {"on_each_member's_sign": {"agree": 5, "disagree": 0}, "on_each_pair's_order": {"agree": 9, "disagree": 0, "too_close_to_tell": 1}}, "HSE06 against r²SCAN": {"on_each_member's_sign": {"agree": 5, "disagree": 0}, "on_each_pair's_order": {"agree": 9, "disagree": 0, "too_close_to_tell": 1}, "mean_difference": 0.016, "mean_absolute_difference_as_percent_of_the_mean_size": 2.4, "mean_absolute_difference_in_changes_between_members_as_percent_of_their_mean_size": 5.8}, "PBEsol against r²SCAN": {"on_each_member's_sign": {"agree": 5, "disagree": 0}, "on_each_pair's_order": {"agree": 9, "disagree": 0, "too_close_to_tell": 1}, "mean_difference": -0.064, "mean_absolute_difference_as_percent_of_the_mean_size": 9.6, "mean_absolute_difference_in_changes_between_members_as_percent_of_their_mean_size": 8.1}}}, {"quantity": "shift from the substrate's own line, of a surface atom that the species has changed, in eV", "methods_and_checks": ["Plane-wave PAW DFT in VASP 6.6.1, as the difference of total energies with and without a core hole, corrected on a surface for the hole's periodic images. Each functional takes the same structure, which r²SCAN+rVV10 in our DFT code relaxed, mostly from a learned potential's proposal. Each element's binding energies are tied to one measured line, so the functionals' agreement on their size shows little, and it's their changes between members that test them. The runs have a frozen core, and on our test molecules r²SCAN's 2p shifts of Al, Si, P and S were on average 6 to 7% larger than all-electron PySCF's, by up to 0.6 eV, and some metals' were off by as large a share or more. A small shift whose initial- and final-state parts nearly cancel can be off by a larger one. A member with unlike atoms of an element gives the sort that its note names. Unless the quantity names an element, that atom can be of another element from one member to the next, as the one that binds comes first. Outside metals each face has its own zero, its vacuum level, so a change of binding energy between faces includes that of their potentials, and spectra wouldn't show it as it stands. Members can differ in their site and coverage, and their own records have the known errors."], "members": [{"member": "hydroxylated anatase TiO₂(001), with 4.7 terminal OH per nm²", "note": "2p3/2 of surface Ti bonded to 5 O, and to O of the species", "r²SCAN": 0.19, "HSE06": 0.2, "PBEsol": 0.19}, {"member": "hydroxylated monoclinic ZrO₂(-111), with 4.5 bridging OH per nm²", "note": "3d5/2 of surface Zr bonded to 6 O, and to O of the species; its sort is unchecked against measurements", "r²SCAN": 0.1, "HSE06": 0.11, "PBEsol": 0.1}, {"member": "hydroxylated monoclinic HfO₂(-111), with 2.3 terminal OH and 2.3 bridging OH per nm²", "note": "4f7/2 of surface Hf bonded to 6 O, and to O of the species; its sort is unchecked against measurements", "r²SCAN": 0.2, "HSE06": 0.22, "PBEsol": 0.19}], "agreement": {"margin": 0.1, "all methods": {"on_each_member's_sign": {"agree": 2, "disagree": 0, "too_close_to_tell": 1}, "on_each_pair's_order": {"agree": 0, "disagree": 0, "too_close_to_tell": 3}}, "HSE06 against r²SCAN": {"on_each_member's_sign": {"agree": 2, "disagree": 0, "too_close_to_tell": 1}, "on_each_pair's_order": {"agree": 0, "disagree": 0, "too_close_to_tell": 3}, "mean_difference": 0.0133, "mean_absolute_difference_as_percent_of_the_mean_size": 8.2, "mean_absolute_difference_in_changes_between_members_as_percent_of_their_mean_size": null}, "PBEsol against r²SCAN": {"on_each_member's_sign": {"agree": 2, "disagree": 0, "too_close_to_tell": 1}, "on_each_pair's_order": {"agree": 0, "disagree": 0, "too_close_to_tell": 3}, "mean_difference": -0.00333, "mean_absolute_difference_as_percent_of_the_mean_size": 2.0, "mean_absolute_difference_in_changes_between_members_as_percent_of_their_mean_size": null}}}]}